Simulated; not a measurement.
{"formula": "Cu2AuGeSe4", "space_group": "I-42m", "property": "Bader charges", "method": {"name": "r²SCAN, with Bader's analysis of the density", "program": "our DFT code", "known_error": "In our tests on over 100 crystals, our DFT code's and VASP's mean charges of an element differed by 0.01 e in the median, and by about 0.3 e at most, in perchlorates, where our DFT code's match a calculation with all the electrons."}, "notes": ["A Bader charge is not an oxidation state: in a salt it's usually smaller, and in an alloy it also counts how the atoms share the space.", "Our own script averages the atoms' charges, and gives any maximum of the density on a bond between two like atoms of a non-metal or metalloid to those atoms.", "Electrons between the atoms, as in an electride, count as an atom's unless the density has a maximum there.", "The values leave out spin–orbit coupling."], "structure": {"cell": {"a": 5.716, "c": 10.932}, "sites": [["Cu", "4d", 0, 0.5, 0.25], ["Au", "2a", 0, 0, 0], ["Ge", "2b", 0, 0, 0.5], ["Se", "8i", 0.2375, 0.2375, 0.367]], "relaxed_in": "r²SCAN", "starting_structure": "a calculated one from the Alexandria database"}, "values": {"mean_charges_e": {"Cu": 0.46, "Au": 0.07, "Ge": 0.94, "Se": -0.48}, "mean_basin_volumes_Å3": {"Cu": 14.8, "Au": 25.6, "Ge": 16.7, "Se": 26.7}}, "ground_state": {"method": "r²SCAN", "program": "our DFT code", "energy_above_hull_meV_per_atom": 50, "magnetic_order": "none"}, "run_times": {"this_property": ["Our DFT code, r²SCAN single point with Bader charges (8 atoms, 600 k-points): 41 s on 4 vCPUs (AMD EPYC)."]}}